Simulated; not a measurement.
{"material": "amorphous Zn₀.₈Hf₀.₂O₁.₂ on GaN", "family": "amorphous insulators on GaN and silicon carbide", "design": {"channel": "GaN", "host": "Zn", "guest": "Hf", "share": 0.2, "nitrogen": 0}, "what": "band alignment of amorphous Zn₀.₈Hf₀.₂O₁.₂ on GaN(0001)", "method": "The line-up is the mean of 10 stacks in r²SCAN, and the insulator's edges are the median of 6 vibrating cells in dielectric-dependent PBE0. All were quenched with the learned potential PET-MAD. The channel's edges are HSE06's, with spin–orbit coupling. The code is our DFT code, but for the channel's lattice and spin–orbit shift and the permittivity, which are VASP's. The interfaces are abrupt, with no interlayer. A stack has a gap if r²SCAN gives it over 0.3 eV at its one k-point. The others are averaged in, and the barriers are unsound if they are the majority. The optical permittivity is from r²SCAN in VASP.", "check_against_measurements": {"summary": "Barriers for holes were compared with 18 photoemission values from three groups, mostly of simple oxides on GaN. A change of insulator within one group's values was 0.63 eV off, against 1.03 eV for predicting no change, but among the metal oxides alone it was hardly better than predicting no change. Barriers for electrons failed the same check (1.6 eV off, no better than no change), and oxynitrides, the interface's own dipole and the other properties are unchecked.", "properties": {"barrier for holes": {"bar": "missed, with an error in a change of 0.63 eV, where 0.5 was allowed and predicting no change gives 1.03", "least_change_taken_as_resolved": "0.65 eV"}}, "failed": {"barrier for electrons": "an error in a change of 1.63 eV, against a bar of 0.50 and 1.60 for predicting no change"}}, "known_limit": "Against 12 measured cases on GaN and SiC, ten of this method's conduction edges were within about 0.8 eV, as often high as low. MgO's was about 3 eV too low, and that of an oxide of Al and Ti 1.5 eV too high. So a change in the barrier for electrons between insulators was no better than predicting none.", "caveats": ["By our own rule, a cell is partly crystallised if its cations' strongest Bragg peak is over half a perfect crystal's. Glassy ones have 0.15 to 0.4 of it, and some lie between.", "The hybrid's gaps of these glasses can miss those of real films by about 2 eV either way. Silica's is 9.9 eV against a measured 8.9 (Afanas'ev and Stesmans, 2000), and MgO's barriers on GaN are 2.3 eV for holes and 0.1 for electrons, against a measured 1.2 and 2.8 (Supardan and colleagues, 2019)."], "against_photoemission": "This very pair wasn't compared. In the check's ZnO on GaN, the barrier for holes is 0.71 eV below one group's measured value. This design may miss by another amount.", "percent_of_stacks_with_a_gap": 100.0, "channel_gap_ev": 3.154, "values": {"electron_barrier_ev": -0.004, "hole_barrier_ev": 0.855, "insulator_gap_ev": 4.005, "density_g_cm3": 6.319, "optical_permittivity": 3.96}, "standard_errors_of_sampling": {"electron_barrier_ev": 0.05, "hole_barrier_ev": 0.054, "insulator_gap_ev": 0.042, "density_g_cm3": 0.055, "optical_permittivity": 0.035}, "partly_crystallised_but_counted_with_the_rest": {"stacks": "1 of 10", "cells_of_the_glass": "0 of 6"}, "definitions": "The barrier for holes is the channel's valence edge less the insulator's, and that for electrons is the insulator's conduction edge less the channel's. By our own rule, the glass's valence edge passes over one filled level for every 20 anions, which in oxides usually puts it 0.2 to 0.7 eV under the highest, and with nitrogen can put it further. Its conduction edge passes over up to as many empty levels that are spread over fewer than ten atoms.", "run_times": ["r²SCAN and HSE06 on the channel's crystal in our DFT code (4 atoms): 11 s on 16 vCPUs (Intel Xeon).", "melt, quench and vibrations of the glass with PET-MAD, 6 runs (132 atoms): 2,299 to 7,343 s each on 4 vCPUs (AMD EPYC).", "r²SCAN relaxation of the glass in our DFT code, 6 runs (132 atoms): 140 to 523 s each on 16 vCPUs (AMD EPYC, Intel Xeon).", "levels of the glass in our DFT code, once with HSE06 and twice with dielectric-dependent PBE0, 6 runs (132 atoms): 691 to 1,113 s each on 16 vCPUs (AMD EPYC, Intel Xeon).", "melt and quench of the insulator on the channel with PET-MAD, 10 runs (309 atoms): 831 to 2,383 s each on 16 vCPUs (AMD EPYC, Intel Xeon).", "r²SCAN relaxation of the stack in our DFT code, 10 runs (399 atoms): 593 to 1,968 s each on 16 vCPUs (AMD EPYC, Intel Xeon)."]}